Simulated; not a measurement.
{"property": "XPS core-level shifts at a defect", "host": "monoclinic ZrO₂", "formula": "ZrO2", "space_group": "P2_1/c", "defect": "W on a site of Zr", "symbol": "W_Zr(+2)", "charge": 2, "series": ["Core-level shifts of the host's atoms around a guest on a site of Zr in monoclinic ZrO₂"], "method": "Every value is calculated by DFT, and not measured, in the plane-wave PAW program VASP 6.6.1. The cell has 144 sites, on a lattice from r²SCAN in our DFT code, with one mean-value k-point, a cutoff of 410 eV and the PAW files O, W_sv and Zr_sv. The start is the lowest state of this charge in an earlier search of many sites, shapes and spins, in r²SCAN and HSE06. Its relaxation is in the meta-GGA r²SCAN, as a closed shell. That state's bonds, charges and core levels are used to choose at most three atoms, within 5.5 Å of the defect. On that structure, r²SCAN, the screened hybrid HSE06 and the GGA PBEsol give each one's binding energy as the difference of two total energies (ΔSCF), without and with a whole core hole. Its electron leaves the cell, the valence electrons relax, and the atoms and the other core electrons are held. The hole has no spin, and there is no spin–orbit coupling. Such an energy holds a constant of the PAW file, so only its shift is given, from a reference in the same supercell. Our own code aligns each cell with the perfect one by its far atoms' core levels, and takes out the potential of a charged defect's images, as Kumagai and Oba's point charges (Phys. Rev. B 89, 195205) in the crystal's calculated static permittivity. Bader charges are from critic2, with the smooth valence density summed in the whole density's basins, so they can differ from all-electron ones. The warm-ups start from neutral atoms' density, which in a charged cell draws a harmless warning from VASP's mixer (BRMIX).", "definitions": "A positive shift is to a higher binding energy. It's that between two peaks of one sample, with one Fermi level, in the limit of few defects. A defect that moves the Fermi level also moves all the peaks together, which isn't counted. A charged defect's own potential is counted, with no screening by free carriers or by a nearby defect of the other sign. The initial-state part is from the Kohn–Sham core level in the ground state, and the screening part is the rest, which is negative where the electrons screen the hole better than at the reference. The final state is the one that an SCF with a closed shell reached, and there are no satellites, widths or intensities. Few atoms lie beside a dilute defect, so a shift doesn't show that its peak could be seen. A small v is a vacancy.", "lab_check": "This method missed its lab check, whose mark was a mean miss of 25%. On 36 shifts of a host's atom with one or two known bonds changed, r²SCAN's mean miss was 0.63 eV, or 56% of the measured shifts' mean size (59% in HSE06 and 52% in PBEsol). Of the 34 that were measured at 0.3 eV or more, it gave 33 the right sign and 1 almost no shift, but it gave the smaller shift of Si–H in silicon the wrong sign. All are lines of O, C, Si, Ge or As, so no metal's line was checked, and none was measured at a lone defect in a bulk crystal. They are of the same bond at a surface, at an interface or in a film, where its strain, screening and charge differ. Our shift was too large in 13 of the 14 where our defect was charged (mostly O–H), and too small in 15 of the 22 where it was neutral. On 6 shifts between two forms of a guest, mostly in heavily doped or implanted samples, r²SCAN's mean miss was 2.55 eV (89%), with every sign right. Most of that miss is from two shifts in SiO₂ between forms of opposite charge, which it made about 2.5 times too large.", "known_error": "In our tests in r²SCAN, a cell about twice as large moved 35 shifts at 16 charged defects by a mean 0.02 eV (1.5% of their mean size) and at most 0.08, and 12 shifts at 6 neutral ones by a mean 0.04 eV (6%) and at most 0.15, at a deep defect in silicon. A cutoff of 600 eV with harder PAW files for the light elements moved 20 shifts by a mean 0.01 eV (0.7%). Like atoms' core levels in the perfect cells differ by up to 0.04 eV, and mostly by under 0.01, so a shift of under 0.1 eV means little. Searching 61 defects again, with three times the random moves, found a lower state at 7 of their 183 stable charges (4%).", "notes": ["W's own line isn't given, as this defect is the reference for W's other forms in this crystal."], "lines": [{"line": "O 1s", "atom": "O2", "which": "the O whose bonds the defect changes most, or one of several such, which is on or near a site of its own, 1.9 Å from the nearest part of the defect", "neighbours_in_r²SCAN": "1 W at 1.87 Å and 2 Zr at 2.23 to 2.29 Å", "Bader_charge_in_r²SCAN_e": -1.15, "against": "the line of O on the same kind of site in the perfect crystal", "shift_eV": {"r²SCAN": 1.31, "HSE06": 1.39, "PBEsol": 1.23}, "shift_from_the_mean_line_of_all_its_sites_eV": {"r²SCAN": 1.09, "HSE06": 1.14, "PBEsol": 1.01}, "agreement_between_methods": "The three methods agree on the sign. They span 0.16 eV, or 12% of their mean size.", "parts_in_r²SCAN_eV": {"initial_state": 1.6, "screening": -0.29}, "alignment_and_images_included_in_r²SCAN_eV": 0.29, "reference_sites_in_r²SCAN": [{"share": 0.5, "neighbours": "4 Zr at 2.15 to 2.27 Å", "Bader_charge_e": -1.36, "shift_from_the_mean_eV": 0.22}, {"is_this_atom's": true, "share": 0.5, "neighbours": "3 Zr at 2.05 to 2.16 Å", "Bader_charge_e": -1.3, "shift_from_the_mean_eV": -0.22}]}, {"line": "Zr 3d", "atom": "Zr17", "which": "of the Zr at and around the defect, the one with the largest initial-state shift, which is on or near a site of its own, 4.0 Å from the nearest part of the defect", "neighbours_in_r²SCAN": "7 O at 2.04 to 2.22 Å", "Bader_charge_in_r²SCAN_e": 2.68, "against": "the line of Zr in the perfect crystal", "shift_eV": {"r²SCAN": 0.49, "HSE06": 0.51, "PBEsol": 0.47}, "agreement_between_methods": "The three methods agree on the sign. They span 0.04 eV, or 8% of their mean size.", "parts_in_r²SCAN_eV": {"initial_state": 0.5, "screening": -0.01}, "alignment_and_images_included_in_r²SCAN_eV": 0.27, "reference_sites_in_r²SCAN": [{"neighbours": "7 O at 2.05 to 2.27 Å", "Bader_charge_e": 2.66}]}], "structure_in_r²SCAN": {"shape": "One W lies on a 7-fold site of Zr, with 7 O at 1.87 to 2.20 Å.", "largest_force_eV_per_Å": 0.03, "triplet_above_the_closed_shell_at_this_structure_and_k_point_eV": 3.09, "nearest_and_most_shifted_atoms": {"columns": "atom, x, y and z (Å from the defect's middle), Bader charge (e), and initial-state shift (eV; O 1s and Zr 3d) from its own site in the perfect crystal, or for one of the defect's own atoms from its reference", "rows": ["W1 0.000 0.000 0.000 +3.05 –", "O2 -1.121 1.344 0.650 -1.15 +1.60", "O3 -1.541 -1.083 -0.260 -1.17 +1.22", "O4 0.606 -1.373 1.271 -1.25 +1.10", "O5 1.479 1.019 -0.878 -1.26 +1.03", "O6 -0.688 0.589 -1.821 -1.23 +0.91", "O7 1.091 0.999 1.594 -1.29 +0.72", "O8 1.044 -1.515 -1.214 -1.32 +0.51", "Zr9 -2.476 -0.456 -2.236 +2.67 +0.45", "Zr10 0.438 2.177 -2.645 +2.67 +0.44", "Zr11 -0.403 2.170 2.666 +2.67 +0.41", "Zr12 2.255 -2.635 0.386 +2.67 +0.35", "Zr13 2.277 2.609 0.435 +2.66 +0.32", "Zr14 2.697 -0.481 -2.232 +2.66 +0.29", "Zr15 1.834 -0.447 3.057 +2.67 +0.35", "O16 3.450 -1.157 -0.343 -1.29 +0.32", "Zr17 -2.910 -2.664 0.452 +2.68 +0.50"]}, "primitive_cell_Å": ["5.1534 0.0000 -0.0098", "0.0000 5.2249 0.0000", "-0.8617 0.0000 5.2606"], "supercell_matrix": [[-1, -2, -1], [1, -2, 1], [-2, 1, 1]], "nearest_image_Å": 12.5}, "run_times": ["r²SCAN relaxation in VASP, with core levels and a triplet's single point (144 atoms): 791 s on 16 vCPUs (AMD EPYC).", "r²SCAN relaxation of the perfect cell in VASP, with core levels and Bader charges (144 atoms): 405 s on 16 vCPUs (AMD EPYC).", "r²SCAN single point in VASP, and its Bader charges in critic2, 2 runs (144 atoms): 256 to 312 s each on 16 vCPUs (AMD EPYC, Intel Xeon).", "r²SCAN single points without a core hole and with each, in VASP, from a semilocal warm-up, 3 runs (144 atoms): 577 to 611 s each on 16 vCPUs (AMD EPYC).", "HSE06 single point without a core hole, in VASP, from a semilocal warm-up, 2 runs (144 atoms): 1,351 to 1,434 s each on 16 vCPUs (AMD EPYC).", "HSE06 single point with a core hole, in VASP, from a semilocal warm-up, 5 runs (144 atoms): 825 to 1,613 s each on 16 vCPUs (AMD EPYC, Intel Xeon).", "PBEsol single points without a core hole and with each, in VASP, from a semilocal warm-up, 3 runs (144 atoms): 239 to 619 s each on 16 vCPUs (AMD EPYC).", "PBEsol single point without a core hole, in VASP, from a semilocal warm-up (144 atoms): 140 s on 16 vCPUs (AMD EPYC)."]}